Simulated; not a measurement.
{"formula": "ZrNbTe3", "space_group": "C2/m", "property": "orbital make-up of the electronic states", "method": {"name": "r²SCAN+rVV10, with Löwdin's projections of the states", "program": "our DFT code", "known_error": "In our tests on 61 crystals, our DFT code and VASP agreed within 0.05 eV on a centre and 1 point on a share nine times in ten, but another choice of orbitals often changes a share by 10 to 60% of itself, and typically moves a centre by 0.1 eV, or by 0.3 for an early metal's d and 0.7 for a metal's p."}, "notes": ["Our DFT code projects the states on free atoms' orbitals, made orthogonal by Löwdin's method, and our own script averages over energy, so counts and shares are approximate.", "A shell's centre is the mean energy of the middle 80% of its filled states, over all its element's atoms, and its marks are the means around their 10% and 90% points. Its count includes its share of the bonds, so a formally empty shell has one too.", "Energies are from the Fermi level, and states are counted down to −17 eV. A shell may have gaps between its marks, so its centre is a mean and needn't be a level. Weight in a distant band can pull a mark far out, and the centre too.", "Densities of states are of both spins, and are converged to about 5%, except beside narrow peaks and in dips. Those at the Fermi level are averaged over about 0.1 eV, so beside a steep edge they take in its tail.", "The rest of the states lies in shells that aren't named, such as most elements' outer s, or in no orbital, as between the atoms. Most metals' empty p shells aren't projected on, so their neighbours' counts and shares take in part of that weight.", "These states are calculated without spin–orbit coupling, which would split Te 5p."], "values": {"filled_shells": {"Zr 4d": {"electrons_per_atom": 3.1, "centre_eV": -3.02, "lower_mark_eV": null, "upper_mark_eV": -0.9}, "Nb 4d": {"electrons_per_atom": 4.4, "centre_eV": -2.28, "lower_mark_eV": -6.6, "upper_mark_eV": -0.5}, "Te 5s": {"electrons_per_atom": 1.7, "centre_eV": -11.94, "lower_mark_eV": -13.2, "upper_mark_eV": -9.0}, "Te 5p": {"electrons_per_atom": 4.3, "centre_eV": -3.67, "lower_mark_eV": -5.9, "upper_mark_eV": -1.6}}, "states_at_the_fermi_level_per_eV_per_atom": 0.28, "mean_states_per_eV_per_atom_in_ranges_from_the_fermi_level": {"−1.5 to 0 eV": 0.5, "−0.3 to 0 eV": 0.3, "0 to 0.3 eV": 0.31, "0 to 1.5 eV": 0.63}, "shares_at_the_fermi_level_percent": {"Nb 4d": 33, "Zr 4d": 32, "Te 5p": 27, "Te 5s": 1, "the rest": 6}, "states_at_the_fermi_level_per_eV_per_atom_of_its_element": {"Zr 4d": 0.45, "Nb 4d": 0.47, "Te 5s": 0.007, "Te 5p": 0.13}}, "structure": {"cell": {"a": 14.675, "b": 3.769, "c": 10.689, "beta": 122.8}, "sites": [["Zr", "4i", 0.079, 0, 0.42], ["Nb", "4i", 0.2587, 0, 0.903], ["Te", "4i", 0.0817, 0, 0.9314], ["Te", "4i", 0.3199, 0, 0.6789], ["Te", "4i", 0.392, 0, 0.3368]], "relaxed_in": "r²SCAN+rVV10", "starting_structure": "a calculated one from the Alexandria database"}, "ground_state": {"method": "r²SCAN+rVV10", "program": "our DFT code", "energy_above_hull_meV_per_atom": 50, "magnetic_order": "none"}, "repeats": [{"of": "the analysis of the shells", "report": ["Where the record gives no value, any figure that this repeat has for it isn't a value either.", "Our own script projected VASP's r²SCAN+rVV10 states of our DFT code's structure on free atoms' orbitals, made orthogonal by Löwdin's method, so counts and shares are approximate.", "Filled states per atom, of the shells that this analysis covers, with their centre, and in brackets their mean energies around the 10% and the 90% mark: Zr 4d, 3.1 electrons at −3.02 eV (−7.92 to −0.90); Nb 4d, 4.4 electrons at −2.28 eV (−6.54 to −0.54); Te 5s, 1.7 electrons at −11.93 eV (−13.16 to −9.03); Te 5p, 4.3 electrons at −3.67 eV (−5.91 to −1.56).", "Energies are from the Fermi level, and states are counted down to −17 eV. A shell may have gaps between its marks, and a little weight in a distant band can pull either one far out."]}, {"of": "the analysis of the Fermi level", "report": ["Where the record gives no value, any figure that this repeat has for it isn't a value either.", "Our own script projected VASP's r²SCAN+rVV10 states of our DFT code's structure on free atoms' orbitals, made orthogonal by Löwdin's method, so counts and shares are approximate.", "States at the Fermi level, per eV and per atom of each element: Zr 4d 0.453, Nb 4d 0.471, Te 5s 0.007 and Te 5p 0.128. So the states there are 32% Zr 4d, 33% Nb 4d, 1% Te 5s, 27% Te 5p and 6% in other orbitals.", "All the states, of both spins, per eV and atom: 0.282 at the Fermi level. Below it they average 0.298 over 0.3 eV and 0.497 over 1.5 eV, and above it 0.311 and 0.634.", "Within 1.5 eV of the Fermi level, and averaged over about 0.1 eV, that density is highest (1.02) at +1.45 eV. It is lowest (0.21) at +0.40 eV."]}], "notes_on_the_results": {"notes": ["Part of Zr 4d lies far down, among the s bands, which pull its lower mark down to −8.0 eV, so that isn't given as a value.", "Within 1.5 eV of the Fermi level the density of states, per eV and atom and averaged over about 0.1 eV, is highest (1.02) at +1.45 eV. Within 1.5 eV of the Fermi level it is lowest (0.21) at +0.40 eV."]}, "run_times": {"this_property": ["Our DFT code, r²SCAN+rVV10 single point with density of states (10 atoms, 10×10×10 k-mesh, 19×19×19 k-mesh for the density of states): 3.8 min on 16 vCPUs (AMD EPYC)."]}}